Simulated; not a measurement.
{"material": "amorphous Hf₀.₆Ga₀.₄O₁.₃₁N₀.₃₃ on SiGe₃", "family": "amorphous insulators on silicon, germanium and other cubic channels", "design": {"channel": "SiGe3", "host": "Hf", "guest": "Ga", "share": 0.4, "nitrogen": 0.2}, "what": "one cell of amorphous Hf₀.₆Ga₀.₄O₁.₃₁N₀.₃₃", "formula": "Ga17Hf25N13O56", "method": "Quenched from the melt with the learned potential PET-MAD, which also gave the vibrations, and relaxed with its cell in r²SCAN (our DFT code). The gap with vibrations is from one snapshot, so its difference from the gap at rest is noisy. A gap is at Γ. It passes over one filled level for every 20 anions, and up to as many empty ones that are spread over fewer than ten atoms. The optical permittivity is from r²SCAN in VASP.", "check_against_measurements": {"summary": "This method failed its check, against internal photoemission from one group on 12 channels and photoemission from seven groups on silicon. Between channels, a change in the insulator's conduction edge over the channel's valence edge was 0.68 eV off (root mean square), where 0.5 was allowed and predicting no change gives 0.70. A change of insulator was 0.69 eV off for electrons, against 0.64, and 0.87 for holes, against 0.92. Without silica, both were about twice as far off as predicting no change. Against internal photoemission, the conduction edges of insulators other than silica lay 0.5 eV too low on silicon, on average, and 0.5 eV too high on germanium. Barriers for holes were 0.7 eV too high on average, and Al₂O₃'s and HfO₂'s on silicon 0.9 to 2.3 eV too high. Nine of the alloy channels weren't compared, SiGe among them. The channel's gap, which the barrier for electrons subtracts, is unchecked, as are the density, the permittivity and the bonds.", "properties": {}}, "caveats": ["By our own rule, a cell is partly crystallised if its cations' strongest Bragg peak is over half a perfect crystal's. Glassy ones have 0.15 to 0.4 of it, and some lie between.", "The hybrid's gaps of these glasses can miss those of real films by about 2 eV either way. Silica's is 9.9 eV against a measured 8.9 (Afanas'ev and Stesmans, 2000)."], "quench_ps": 13.8, "partly_crystallised": false, "density_g_cm3": 7.798, "optical_permittivity_zz": 4.309, "gap_ev": {"r2scan": 3.208, "hse06": 4.147, "dielectric_dependent_pbe0": 4.735, "dielectric_dependent_pbe0_with_vibrations": 4.485}, "cations": {"Ga": {"anions_around": 4.235, "median_bond_angstrom": 1.899}, "Hf": {"anions_around": 6.16, "median_bond_angstrom": 2.115}}, "largest_force_left_ev_angstrom": 0.021, "structure_from_learned_potential": {"lattice_angstrom": [[11.286, 0.0, 0.0], [0.0, 11.286, 0.0], [0.0, 0.0, 11.286]], "sites_fractional": [["O", 0.4221, 0.4003, 0.3931], ["O", 0.3944, 0.7236, 0.4361], ["O", 0.8297, 0.4262, 0.081], ["Hf", 0.375, 0.1324, 0.4131], ["O", 0.1608, 0.2555, 0.2211], ["Hf", 0.3858, 0.5367, 0.968], ["Hf", 0.9204, 0.6097, 0.0304], ["O", 0.1423, 0.7843, 0.2589], ["Hf", 0.8344, 0.0032, 0.2413], ["O", 0.5536, 0.1672, 0.4082], ["O", 0.3604, 0.3767, 0.887], ["O", 0.9724, 0.2432, 0.0406], ["N", 0.8915, 0.9552, 0.835], ["N", 0.1677, 0.4733, 0.4324], ["O", 0.2345, 0.1508, 0.7538], ["Hf", 0.9157, 0.5328, 0.7019], ["Ga", 0.1003, 0.1525, 0.1011], ["Hf", 0.3661, 0.2639, 0.7374], ["O", 0.4272, 0.1623, 0.5933], ["Hf", 0.3767, 0.2587, 0.0418], ["O", 0.2804, 0.6628, 0.063], ["Ga", 0.7972, 0.6866, 0.4324], ["Ga", 0.2124, 0.6413, 0.2055], ["Hf", 0.0063, 0.9083, 0.984], ["O", 0.0948, 0.4696, 0.7064], ["N", 0.5805, 0.4817, 0.9697], ["O", 0.8663, 0.1033, 0.4063], ["O", 0.9384, 0.6274, 0.2077], ["Ga", 0.1792, 0.6078, 0.7235], ["O", 0.3343, 0.5821, 0.2965], ["N", 0.7894, 0.6982, 0.9468], ["O", 0.26, 0.6634, 0.5938], ["Ga", 0.6425, 0.6307, 0.9304], ["O", 0.0486, 0.7341, 0.0031], ["N", 0.4637, 0.8196, 0.6707], ["O", 0.4264, 0.1467, 0.8884], ["Hf", 0.6199, 0.6812, 0.619], ["N", 0.1514, 0.987, 0.07], ["Ga", 0.5607, 0.4262, 0.1281], ["N", 0.9398, 0.3247, 0.3261], ["O", 0.1278, 0.5007, 0.2104], ["Ga", 0.8723, 0.287, 0.1816], ["N", 0.356, 0.8885, 0.9291], ["O", 0.6521, 0.9965, 0.5474], ["O", 0.7644, 0.163, 0.1707], ["Hf", 0.1425, 0.3621, 0.5672], ["Hf", 0.6157, 0.45, 0.3941], ["Ga", 0.9867, 0.7599, 0.2996], ["Ga", 0.8257, 0.0202, 0.5405], ["O", 0.2398, 0.2472, 0.4359], ["O", 0.3092, 0.3969, 0.6282], ["O", 0.2207, 0.0356, 0.3396], ["Hf", 0.5878, 0.1627, 0.2277], ["O", 0.6553, 0.9977, 0.2877], ["Ga", 0.7648, 0.85, 0.8794], ["Hf", 0.0325, 0.861, 0.6905], ["O", 0.9027, 0.8923, 0.5801], ["O", 0.5153, 0.0484, 0.0953], ["O", 0.7888, 0.4186, 0.7805], ["O", 0.4979, 0.7067, 0.9485], ["O", 0.8606, 0.8501, 0.3342], ["O", 0.8683, 0.9217, 0.0914], ["O", 0.5615, 0.2552, 0.0531], ["O", 0.6195, 0.074, 0.7573], ["Hf", 0.4919, 0.874, 0.06], ["Ga", 0.8134, 0.0917, 0.7822], ["O", 0.5545, 0.3047, 0.7263], ["O", 0.6326, 0.3387, 0.2515], ["N", 0.3764, 0.4239, 0.1179], ["O", 0.7602, 0.1972, 0.9015], ["O", 0.9663, 0.6624, 0.4324], ["Hf", 0.6091, 0.1888, 0.5901], ["O", 0.3756, 0.8509, 0.2025], ["Ga", 0.2279, 0.9271, 0.2122], ["Hf", 0.2488, 0.0347, 0.8931], ["O", 0.2222, 0.19, 0.9945], ["O", 0.5301, 0.5487, 0.5285], ["Hf", 0.3263, 0.8365, 0.5472], ["O", 0.3981, 0.2034, 0.236], ["O", 0.9972, 0.0868, 0.2255], ["O", 0.1669, 0.8967, 0.5841], ["Hf", 0.9992, 0.5013, 0.3447], ["Hf", 0.2787, 0.387, 0.2806], ["O", 0.9441, 0.43, 0.5531], ["N", 0.1313, 0.9014, 0.842], ["Ga", 0.2156, 0.7695, 0.9415], ["N", 0.6332, 0.7534, 0.4323], ["Hf", 0.8679, 0.2775, 0.4949], ["O", 0.5941, 0.5818, 0.7649], ["O", 0.5926, 0.7765, 0.162], ["O", 0.4282, 0.9566, 0.4457], ["O", 0.024, 0.6853, 0.7184], ["O", 0.7749, 0.5294, 0.3805], ["Hf", 0.0855, 0.1657, 0.3596], ["Ga", 0.5929, 0.9169, 0.4145], ["Hf", 0.5958, 0.1129, 0.9392], ["Ga", 0.4072, 0.7696, 0.8184], ["O", 0.7903, 0.6279, 0.6069], ["Ga", 0.622, 0.4252, 0.8089], ["O", 0.691, 0.8138, 0.7325], ["Hf", 0.3463, 0.5469, 0.4826], ["O", 0.9631, 0.4955, 0.8961], ["O", 0.039, 0.2158, 0.5297], ["O", 0.6915, 0.3267, 0.5068], ["Hf", 0.4985, 0.705, 0.2874], ["Ga", 0.5856, 0.9307, 0.6924], ["O", 0.5677, 0.5515, 0.2458], ["N", 0.286, 0.6477, 0.84], ["Hf", 0.8699, 0.3448, 0.9348], ["N", 0.8054, 0.1607, 0.6342], ["O", 0.6345, 0.9339, 0.9449]]}, "structure_after_r2scan": {"lattice_angstrom": [[11.143, 0.042, -0.095], [0.042, 11.27, 0.184], [-0.095, 0.184, 11.408]], "sites_fractional": [["O", 0.4218, 0.3971, 0.3923], ["O", 0.3844, 0.7249, 0.4286], ["O", 0.8315, 0.4284, 0.0814], ["Hf", 0.3753, 0.1344, 0.4148], ["O", 0.1588, 0.2564, 0.2205], ["Hf", 0.388, 0.5386, 0.9645], ["Hf", 0.9244, 0.6059, 0.0311], ["O", 0.1408, 0.7846, 0.2544], ["Hf", 0.8361, 0.0019, 0.2461], ["O", 0.5549, 0.1667, 0.4092], ["O", 0.3619, 0.3809, 0.8839], ["O", 0.9715, 0.242, 0.043], ["N", 0.8909, 0.9547, 0.8393], ["N", 0.1647, 0.4705, 0.4275], ["O", 0.2299, 0.1597, 0.7545], ["Hf", 0.9183, 0.5304, 0.7011], ["Ga", 0.1028, 0.1528, 0.1043], ["Hf", 0.3675, 0.2667, 0.7375], ["O", 0.4251, 0.1639, 0.5945], ["Hf", 0.3773, 0.2614, 0.0393], ["O", 0.2869, 0.6668, 0.0613], ["Ga", 0.7977, 0.689, 0.4333], ["Ga", 0.2114, 0.6437, 0.1986], ["Hf", 0.0059, 0.9067, 0.9904], ["O", 0.0983, 0.467, 0.7053], ["N", 0.5852, 0.4792, 0.968], ["O", 0.8686, 0.1005, 0.4079], ["O", 0.9315, 0.6313, 0.206], ["Ga", 0.182, 0.6054, 0.7223], ["O", 0.3324, 0.5794, 0.2932], ["N", 0.7933, 0.6963, 0.9457], ["O", 0.2613, 0.6595, 0.592], ["Ga", 0.6459, 0.6285, 0.9248], ["O", 0.0508, 0.7317, 0.006], ["N", 0.4624, 0.8183, 0.6659], ["O", 0.4264, 0.1504, 0.8882], ["Hf", 0.6168, 0.6812, 0.6172], ["N", 0.1528, 0.9893, 0.0712], ["Ga", 0.5636, 0.4279, 0.1276], ["N", 0.9386, 0.3227, 0.327], ["O", 0.1228, 0.5045, 0.2042], ["Ga", 0.8694, 0.2868, 0.1838], ["N", 0.3606, 0.892, 0.9225], ["O", 0.6509, 0.9965, 0.55], ["O", 0.7644, 0.1607, 0.1699], ["Hf", 0.1409, 0.3602, 0.5658], ["Hf", 0.6139, 0.4492, 0.392], ["Ga", 0.9845, 0.7592, 0.296], ["Ga", 0.8256, 0.0206, 0.5434], ["O", 0.2377, 0.2476, 0.4337], ["O", 0.3102, 0.3988, 0.6234], ["O", 0.2206, 0.0337, 0.3421], ["Hf", 0.5859, 0.1621, 0.2287], ["O", 0.6545, 0.9978, 0.2905], ["Ga", 0.7635, 0.8494, 0.8796], ["Hf", 0.031, 0.8608, 0.6985], ["O", 0.9004, 0.8892, 0.5855], ["O", 0.5158, 0.0483, 0.0948], ["O", 0.7898, 0.4199, 0.7801], ["O", 0.5027, 0.7077, 0.9457], ["O", 0.8583, 0.8464, 0.3413], ["O", 0.875, 0.9159, 0.1036], ["O", 0.5629, 0.2547, 0.0529], ["O", 0.619, 0.0717, 0.7591], ["Hf", 0.4942, 0.8743, 0.0592], ["Ga", 0.8109, 0.0927, 0.7838], ["O", 0.5567, 0.3034, 0.7263], ["O", 0.6357, 0.3376, 0.2515], ["N", 0.377, 0.425, 0.1146], ["O", 0.7607, 0.1989, 0.8996], ["O", 0.9699, 0.6586, 0.4298], ["Hf", 0.6079, 0.1886, 0.5905], ["O", 0.3785, 0.8524, 0.2028], ["Ga", 0.2289, 0.9287, 0.2154], ["Hf", 0.2473, 0.039, 0.8938], ["O", 0.2212, 0.1929, 0.9939], ["O", 0.5303, 0.5496, 0.5217], ["Hf", 0.3222, 0.8341, 0.5425], ["O", 0.3973, 0.2033, 0.2354], ["O", 0.9987, 0.085, 0.228], ["O", 0.1667, 0.8946, 0.5941], ["Hf", 0.9948, 0.5024, 0.3398], ["Hf", 0.2775, 0.3874, 0.2779], ["O", 0.944, 0.4253, 0.5567], ["N", 0.1297, 0.9048, 0.8484], ["Ga", 0.2179, 0.772, 0.9387], ["N", 0.6307, 0.755, 0.4324], ["Hf", 0.8683, 0.277, 0.4964], ["O", 0.59, 0.5795, 0.7621], ["O", 0.595, 0.7739, 0.1622], ["O", 0.4272, 0.9578, 0.4478], ["O", 0.0246, 0.6842, 0.7205], ["O", 0.7744, 0.5314, 0.3832], ["Hf", 0.0826, 0.1657, 0.3612], ["Ga", 0.5915, 0.9188, 0.4181], ["Hf", 0.5974, 0.1138, 0.9403], ["Ga", 0.4091, 0.773, 0.8158], ["O", 0.7907, 0.6298, 0.6062], ["Ga", 0.6217, 0.4226, 0.8095], ["O", 0.6881, 0.8103, 0.7361], ["Hf", 0.3424, 0.5463, 0.478], ["O", 0.9664, 0.4941, 0.8971], ["O", 0.0402, 0.2118, 0.5306], ["O", 0.6903, 0.3255, 0.5061], ["Hf", 0.4985, 0.7066, 0.2876], ["Ga", 0.5835, 0.9307, 0.692], ["O", 0.5651, 0.5517, 0.2431], ["N", 0.2856, 0.6527, 0.8385], ["Hf", 0.8707, 0.3469, 0.9378], ["N", 0.8063, 0.1591, 0.634], ["O", 0.6379, 0.935, 0.95]]}, "run_times": ["r²SCAN and HSE06 on the channel's crystal in our DFT code (8 atoms): 227 s on 16 vCPUs (AMD EPYC).", "melt, quench and vibrations of the glass with PET-MAD, 6 runs (111 atoms): 2,566 to 2,817 s each on 4 vCPUs (AMD EPYC).", "r²SCAN relaxation of the glass in our DFT code, 6 runs (111 atoms): 269 to 563 s each on 16 vCPUs (Intel Xeon).", "levels of the glass in our DFT code, once with HSE06 and twice with dielectric-dependent PBE0, 6 runs (111 atoms): 562 to 1,971 s each on 16 vCPUs (AMD EPYC, Intel Xeon).", "melt and quench of the insulator on the channel with PET-MAD, 10 runs (234 atoms): 427 to 1,447 s each on 16 vCPUs (AMD EPYC, Intel Xeon).", "r²SCAN relaxation of the stack in our DFT code, 10 runs (234 atoms): 236 to 748 s each on 16 vCPUs (AMD EPYC, Intel Xeon)."]}